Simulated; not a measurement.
{"formula": "Bi", "space_group": "R-3m", "property": "barrier to an atom's migration", "of": {"atom": "Bi", "mechanism": "vacancy", "path": "the easiest"}, "method": {"name": "r²SCAN+rVV10 in a supercell, on paths from nudged elastic bands in the learned potential PET-MAD", "program": "The DFT code, with UPET 0.3.1 and ASE 3.30 for the paths", "known_error": "For vacancies in eight pure metals in our tests, plain r²SCAN missed measured barriers by 0.12 eV on average."}, "notes": ["The barrier is the least energy, above the lowest form of one isolated vacancy, at which the hops that were found join into an endless path. The energy to make the vacancy, its binding to other defects, and zero-point motion are left out.", "The supercell has 50 atoms and repeats every 12.0 Å, with the crystal's lattice held. The vacancy is neutral, since the crystal is a metal.", "The potential's own values and the size corrections come from structures that the learned potential PET-MAD relaxed and DFT didn't. The potential was trained on r²SCAN.", "Each energy has its own size correction, for the strain between the defect and its periodic copies, which the potential finds in a cell of 250 atoms.", "Fixed settings of the search for hops, unless a run says otherwise: BFGS relaxes the defect's forms to 0.015 eV/Å or for 150 steps, whichever comes first. A band starts with 5 to 9 images between its ends, and has springs of 1 eV/Å² and the improved tangent. FIRE moves it to 0.3 eV/Å or for 25 steps, and then, with its top image climbing and looser limits for the others, to 0.04 eV/Å or for 80 steps. A band that passes a resting place is split there. A top image that hasn't settled is then moved on its own, by BFGS. A hop is given up if its ends relax to other places, if over 0.12 eV/Å is left on its top image, or if an atom jumps over 2.2 Å between images. In a larger cell BFGS relaxes each form and saddle to 0.01 eV/Å or for 110 steps, with a saddle kept from moving along its band. Any band still running 120 minutes into the search is stopped, and so is any relaxation at 180 minutes.", "Fixed settings of DFT's correction of a hop: it takes up to 10 quasi-Newton steps, which start from the potential's force constants and move no atom over 0.2 Å. They end once the next is predicted to change the energy by under 0.02 eV, or 0.06 after the last that is allowed, and that change is added. A saddle whose first forces reach 0.15 eV/Å (rms) is also tested by a step off it, if any step is left.", "The values leave out spin–orbit coupling."], "caution": "Some of these results are doubtful; see the notes after them.", "structure": {"cell": {"a": 4.52, "c": 12.042}, "sites": [["Bi", "6c", 0, 0, 0.2336]], "relaxed_in": "r²SCAN+rVV10", "starting_structure": "a measured one from the Crystallography Open Database"}, "values": {"barrier_eV": 0.1, "path_crosses_the_crystal": "in the ab plane", "hops_calculated_in_DFT": [{"between": "two Bi sites", "length_Å": 3.07, "saddle_above_the_lowest_form_eV": 0.1}], "neighbours_of_the_moving_atom": {"at_the_limiting_saddle": "8 Bi at 3.38 to 3.81 Å", "nearest_other_atom_there": "Bi at 4.86 Å", "nearest_Bi_there_had_they_not_moved": "3.53 to 3.94 Å", "nearest_Bi_when_it_is_on_its_lattice_site": "6 at 3.07 to 3.55 Å"}, "size_correction_in_the_barrier_eV": 0.03, "by_the_learned_potential_alone": {"barrier_eV": 0.2, "energies_along_the_limiting_hop_without_size_correction_eV": [0.0, 0.03, 0.09, 0.17, 0.1, 0.05, 0.02], "limiting_hop_bows_by_Å": 0.0}}, "ground_state": {"method": "r²SCAN+rVV10", "program": "dft", "energy_above_hull_meV_per_atom": 0, "magnetic_order": "none"}, "notes_on_the_results": {"notes": ["On the potential's vacancy and saddle, r²SCAN+rVV10 found forces of 0.05 eV/Å (rms). Relaxing them in r²SCAN+rVV10 moved atoms by up to 0.10 Å. That took 1 step for the vacancy and 1 step for the saddle.", "Joining hops into one network in all three directions takes 0.77 eV, by a calculation that rests partly on structures which only the potential relaxed.", "To the potential this lattice is squeezed, with a mean pressure of 0.9 GPa, which can shift its own values.", "In the supercell the potential has 0.17 eV for the saddle that limits its own easiest path, and on the same structures, with no atom moved, a second potential, PET-OMat, has 0.01 eV.", "The search follows a limited number of forms and hops, and can miss a lower path. Of 4 candidate hops, 3 were followed to a saddle."]}, "run_times": {"this_property": ["The learned potential PET-MAD, relaxations and nudged elastic bands for a vacancy's hops (49 atoms, at least 3 paths, minima and saddles relaxed again with 249 atoms): 1.7 min on 16 vCPUs (Intel Xeon).", "The learned potential PET-MAD, finite-difference Hessian to precondition DFT's steps, 2 runs (49 atoms): 31 to 32 s each on 4 vCPUs (AMD EPYC).", "r²SCAN+rVV10 single point, 4 runs (49 atoms, 32 k-points): 82 to 98 s each on 16 vCPUs (AMD EPYC), summing to 6.0 min.", "Together these used 2.1 vCPU-hours."]}}